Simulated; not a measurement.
{"material": "amorphous SiO₂/largely crystalline HfO₂ with an oxide layer of 75% In and 25% Ta", "family": "dipole layers between amorphous silica and largely crystalline hafnia", "design": {"dopant": "Ta", "codopant": "In", "share": 75}, "added_cations_1e14_per_cm2": {"In": 5.44, "Ta": 1.81}, "method": "Learned potentials made this structure. NEP89 quenched the two films, and PET-MAD relaxed them, and then, with every mass set to 25 u, melted the middle of the stack at 5000 K, held it at 3200 K for 4.5 ps, cooled it to 1400 K in 9 ps and then to 100 K, and relaxed it. r²SCAN at 500 eV (PAW, Γ point, dipole correction) then relaxed it for up to 12 steps, towards 0.12 eV/Å. Atoms tagged 0 stayed where the potentials put them, and those tagged 2 moved as one body. The undoped stacks' and crystalline oxides' values were calculated beforehand in the DFT code, with the same PAW files. A threshold shift is the vacuum step of a blank, which is the same stack with a layer of HfO₂, less this stack's.", "check_against_measurements": "This method missed its check: for six elements, differences between mean shifts were 0.32 V off, where 0.25 was allowed and predicting no change gives 0.44. That supports a large change's direction, and not its size. The other quantities are unchecked. No measured shift was compared for In.", "limits": "There is no silicon channel, gate metal or fixed charge, and the layer was put at the interface by hand. The potentials have no explicit long-range electrostatics. PET-MAD's energies favour large dipoles more than r²SCAN's do, so it probably exaggerates differences between layers. The slab's free faces can set its gap. The melt's height is fixed by an assumed volume for each oxide, which the added thickness mostly repeats.", "note": "This is one small glass. Its step scatters from glass to glass by 0.6 to 1.2 V, depending on the layer, so only the mean of many is a prediction. A state's shares are as the DFT code divides it among the atoms, and another division would give other shares.", "zero_of_the_shifts": "The blank only adds HfO₂ to HfO₂, which should shift nothing, yet its vacuum step lies 0.26 ± 0.05 V from that of the stack with no layer, for an unknown cause. So the zero of these shifts is unsure by about that much, and those from the blank were mostly more negative than the measured ones. This layer's mean shift is negative from the blank and positive from the stack with no layer, so the calculation doesn't show which way it moves a threshold.", "threshold_shift_of_all_cells_V": {"mean": -0.159, "standard_error": 0.066, "cells": 127, "mean_from_the_stack_with_no_layer": 0.106}, "r2SCAN": {"vacuum_step_hafnia_less_silica_eV": -1.175, "slab_gap_eV": 3.244, "highest_filled_state_shares": {"O": 0.96, "Si": 0.0, "Hf": 0.01, "In": 0.02, "Ta": 0.01}, "lowest_empty_state_shares": {"O": 0.54, "Si": 0.04, "Hf": 0.05, "In": 0.33, "Ta": 0.03}, "threshold_shift_V": 0.199, "largest_force_left_eV_per_angstrom": 1.149, "dopants": {"In": {"effective_coordination_number": 4.5, "oxygen_bond_angstrom": 2.116, "share_of_its_oxygens_on_Si": 0.39, "share_of_its_oxygens_on_Hf": 0.57}, "Ta": {"effective_coordination_number": 4.05, "oxygen_bond_angstrom": 1.882, "share_of_its_oxygens_on_Si": 0.25, "share_of_its_oxygens_on_Hf": 0.25}}, "Si_O_Si_bridges": 43, "oxygens_on_one_Si": 10, "O_O_bonds": 0}, "structure_from_the_learned_potentials": {"cell_angstrom": [10.5, 10.5, 29.0], "elements": "O O O O O O Si O Si Si Si O O O O O Si Si Si O O O O O O Si Si Si O O O Si O O O O Si O O O O Si O O O O Si Si O O Si Si O O Si O O O O O Si Si Si Si O O O Si O O O Si O O Hf O O Hf O Hf O O O Hf O Hf O O O O Hf O Hf Hf Hf Hf O O O O O O Hf O O O Hf O Hf O O O O Hf O O Hf Hf O O O Hf O O Hf O Hf O O O Hf Hf O O O Hf Hf O O O O Hf O O In In O O Ta O O In O In O O O O O In O In O O O Ta", "tags": "1011100110110100010100100110001000010111100100001000111100111110010101012111221222212211122121112112112221111211222212122112211221112212211122211111111111111111111111", "positions_angstrom": [[8.06, 2.769, 9.612], [5.072, 6.774, 6.44], [7.554, 5.613, 9.472], [3.048, 2.791, 11.988], [10.128, 8.508, 11.494], [7.881, 7.636, 6.103], [1.552, 8.604, 6.446], [5.221, 6.446, 10.042], [4.127, 5.279, 9.768], [4.148, 9.952, 6.278], [7.021, 9.619, 11.264], [2.966, 5.636, 10.838], [2.979, 3.093, 6.348], [5.746, 2.348, 11.898], [3.766, 5.393, 8.17], [9.77, 1.144, 8.535], [4.413, 2.364, 6.579], [2.798, 6.574, 12.152], [8.202, 1.289, 8.939], [4.598, 3.772, 10.102], [1.189, 4.68, 7.929], [5.832, 3.13, 6.271], [3.375, 3.212, 14.961], [2.469, 7.542, 7.31], [9.342, 5.638, 5.382], [9.619, 9.178, 12.857], [4.298, 2.469, 11.075], [9.357, 4.074, 5.829], [6.7, 7.83, 8.295], [0.802, 9.751, 7.309], [0.872, 6.904, 9.728], [0.252, 5.694, 8.79], [4.373, 0.968, 5.731], [9.897, 6.681, 7.79], [2.63, 5.498, 5.847], [4.257, 5.764, 15.158], [3.447, 0.871, 8.732], [7.776, 4.217, 11.606], [0.951, 9.71, 9.789], [10.133, 8.182, 14.043], [4.468, 4.102, 17.088], [7.42, 2.819, 6.551], [1.883, 1.278, 8.549], [5.804, 4.567, 13.296], [0.444, 3.66, 5.741], [4.423, 2.023, 8.167], [1.805, 4.212, 6.472], [0.62, 0.262, 8.548], [5.594, 9.842, 11.985], [3.784, 10.035, 7.871], [9.432, 7.019, 6.25], [6.34, 7.835, 6.717], [2.253, 8.063, 11.595], [9.884, 4.728, 9.786], [6.693, 6.97, 9.662], [8.096, 9.725, 12.554], [8.34, 2.939, 5.143], [7.462, 1.465, 7.484], [1.832, 5.907, 13.218], [3.93, 1.042, 10.292], [6.75, 3.431, 12.581], [3.419, 4.5, 15.86], [5.278, 5.987, 13.874], [3.541, 6.37, 6.895], [8.438, 3.956, 7.227], [7.57, 0.16, 10.014], [2.795, 9.296, 5.573], [8.332, 4.31, 10.076], [5.598, 9.187, 6.153], [7.182, 8.076, 10.748], [0.24, 7.899, 5.706], [0.954, 8.279, 10.58], [7.877, 3.155, 21.839], [9.254, 8.402, 20.172], [2.145, 6.562, 19.784], [7.838, 9.585, 15.638], [7.876, 10.156, 21.84], [4.038, 1.402, 22.336], [2.556, 0.242, 13.971], [1.373, 6.651, 23.432], [7.921, 1.404, 23.796], [10.405, 6.653, 22.038], [10.404, 3.152, 22.04], [2.235, 2.639, 19.714], [2.668, 4.901, 23.808], [1.373, 3.151, 23.432], [1.542, 4.58, 19.661], [0.76, 10.367, 16.663], [6.356, 0.017, 18.689], [7.92, 4.903, 23.795], [6.628, 3.15, 23.426], [2.007, 5.135, 16.327], [9.29, 4.902, 22.324], [0.583, 4.585, 17.791], [5.195, 6.742, 19.311], [2.825, 9.994, 19.599], [0.227, 1.401, 23.852], [9.113, 4.941, 20.274], [9.286, 10.168, 18.264], [5.481, 1.4, 23.857], [8.503, 7.466, 17.573], [3.873, 8.294, 20.236], [1.374, 10.15, 23.432], [0.226, 4.902, 23.854], [2.627, 6.655, 21.85], [9.605, 3.225, 18.389], [10.399, 8.423, 17.917], [6.734, 8.03, 19.824], [7.056, 7.858, 16.044], [10.403, 10.151, 22.041], [10.202, 0.041, 13.613], [3.74, 1.38, 20.111], [5.151, 10.151, 22.044], [6.627, 6.65, 23.425], [2.668, 1.404, 23.809], [5.48, 8.4, 23.857], [1.126, 9.519, 14.922], [9.291, 1.402, 22.324], [8.705, 1.409, 20.186], [2.626, 3.156, 21.849], [7.878, 6.655, 21.839], [8.281, 6.687, 19.567], [9.936, 4.931, 16.19], [2.668, 8.404, 23.806], [4.04, 8.401, 22.335], [0.824, 7.816, 16.24], [7.851, 9.964, 19.723], [5.48, 4.901, 23.857], [7.92, 8.403, 23.794], [6.681, 2.763, 18.428], [10.335, 1.344, 17.744], [8.088, 3.287, 19.72], [0.226, 8.4, 23.854], [5.151, 3.151, 22.044], [3.962, 5.343, 20.231], [6.628, 10.15, 23.426], [9.291, 8.401, 22.324], [0.245, 2.964, 14.151], [5.961, 1.6, 15.88], [1.552, 2.744, 17.765], [5.152, 6.65, 22.043], [4.038, 4.901, 22.336], [2.626, 10.157, 21.85], [1.404, 8.588, 19.304], [5.344, 10.462, 16.991], [4.246, 9.41, 13.507], [7.765, 2.646, 13.671], [5.621, 7.436, 17.369], [6.128, 3.237, 16.756], [2.768, 8.328, 14.66], [5.216, 9.084, 15.421], [2.122, 2.276, 13.677], [3.307, 6.721, 18.197], [0.51, 6.285, 14.723], [4.334, 6.859, 12.808], [6.518, 6.864, 14.405], [7.38, 4.211, 15.859], [1.192, 0.959, 19.523], [9.318, 5.292, 13.764], [3.637, 7.833, 16.491], [9.212, 1.922, 16.096], [8.289, 0.76, 14.631], [6.742, 5.394, 19.245], [3.516, 9.779, 17.716], [0.241, 6.465, 18.65], [9.205, 3.805, 14.783]]}, "structure_after_r2SCAN": {"cell_angstrom": [10.5, 10.5, 29.0], "elements": "O O O O O O Si O Si Si Si O O O O O Si Si Si O O O O O O Si Si Si O O O Si O O O O Si O O O O Si O O O O Si Si O O Si Si O O Si O O O O O Si Si Si Si O O O Si O O O Si O O Hf O O Hf O Hf O O O Hf O Hf O O O O Hf O Hf Hf Hf Hf O O O O O O Hf O O O Hf O Hf O O O O Hf O O Hf Hf O O O Hf O O Hf O Hf O O O Hf Hf O O O Hf Hf O O O O Hf O O In In O O Ta O O In O In O O O O O In O In O O O Ta", "tags": "1011100110110100010100100110001000010111100100001000111100111110010101012111221222212211122121112112112221111211222212122112211221112212211122211111111111111111111111", "positions_angstrom": [[8.061, 2.747, 9.626], [5.072, 6.774, 6.44], [7.586, 5.58, 9.263], [3.142, 2.948, 11.829], [10.352, 8.373, 11.78], [7.881, 7.636, 6.103], [1.552, 8.604, 6.446], [5.302, 6.424, 10.026], [4.206, 5.274, 9.73], [4.148, 9.952, 6.278], [7.072, 9.554, 11.089], [3.019, 5.614, 10.756], [2.979, 3.093, 6.348], [5.81, 2.362, 11.838], [3.766, 5.393, 8.17], [9.77, 1.144, 8.535], [4.413, 2.364, 6.579], [2.923, 6.65, 12.002], [8.202, 1.289, 8.939], [4.762, 3.784, 9.997], [1.189, 4.68, 7.929], [5.832, 3.13, 6.271], [3.603, 3.481, 14.746], [2.469, 7.542, 7.31], [9.342, 5.638, 5.382], [9.488, 9.126, 12.92], [4.39, 2.517, 10.98], [9.357, 4.074, 5.829], [6.7, 7.83, 8.295], [0.802, 9.751, 7.309], [0.83, 6.903, 9.75], [0.252, 5.694, 8.79], [4.373, 0.968, 5.731], [9.897, 6.681, 7.79], [2.63, 5.498, 5.847], [4.492, 5.998, 14.991], [3.447, 0.871, 8.732], [7.714, 4.36, 11.46], [0.804, 9.707, 9.814], [9.468, 8.16, 14.261], [4.584, 4.252, 16.921], [7.42, 2.819, 6.551], [1.883, 1.278, 8.549], [5.829, 4.631, 13.178], [0.444, 3.66, 5.741], [4.423, 2.023, 8.167], [1.805, 4.212, 6.472], [0.62, 0.262, 8.548], [5.582, 9.797, 11.578], [3.784, 10.035, 7.871], [9.432, 7.019, 6.25], [6.34, 7.835, 6.717], [2.453, 8.126, 11.342], [9.896, 4.7, 9.756], [6.767, 6.924, 9.615], [8.084, 9.759, 12.387], [8.34, 2.939, 5.143], [7.462, 1.465, 7.484], [1.899, 6.06, 13.066], [3.941, 1.06, 10.284], [6.779, 3.518, 12.463], [3.604, 4.758, 15.676], [5.464, 6.141, 13.651], [3.541, 6.37, 6.895], [8.438, 3.956, 7.227], [7.612, 0.094, 9.886], [2.795, 9.296, 5.573], [8.334, 4.318, 9.97], [5.598, 9.187, 6.153], [7.362, 7.99, 10.683], [0.24, 7.899, 5.706], [0.977, 8.278, 10.591], [8.42, 3.477, 21.314], [9.729, 8.728, 19.669], [2.631, 6.881, 19.295], [7.781, 9.824, 15.514], [8.419, 10.478, 21.315], [4.581, 1.723, 21.812], [2.612, 0.571, 13.756], [1.916, 6.972, 22.907], [8.464, 1.725, 23.272], [10.948, 6.974, 21.513], [10.947, 3.474, 21.515], [2.751, 2.982, 19.186], [3.211, 5.223, 23.283], [1.916, 3.472, 22.907], [2.013, 4.904, 19.211], [1.091, 10.665, 16.54], [6.591, 0.205, 18.253], [8.463, 5.224, 23.27], [7.17, 3.472, 22.901], [2.203, 5.437, 16.074], [9.833, 5.223, 21.799], [0.78, 4.912, 17.508], [5.674, 7.059, 18.752], [3.352, 10.321, 19.084], [0.77, 1.722, 23.327], [9.65, 5.221, 19.752], [9.488, 10.398, 17.79], [6.024, 1.722, 23.333], [9.004, 7.657, 17.171], [4.424, 8.606, 19.709], [1.916, 10.472, 22.907], [0.769, 5.224, 23.329], [3.17, 6.976, 21.326], [9.734, 3.615, 17.84], [10.822, 8.832, 17.666], [7.218, 8.297, 19.339], [7.711, 7.906, 15.576], [10.946, 10.472, 21.516], [10.158, -0.005, 13.574], [4.243, 1.711, 19.591], [5.694, 10.472, 21.52], [7.17, 6.971, 22.9], [3.211, 1.726, 23.284], [6.023, 8.721, 23.332], [1.288, 9.916, 14.734], [9.834, 1.723, 21.8], [9.205, 1.765, 19.525], [3.168, 3.477, 21.324], [8.421, 6.976, 21.314], [8.806, 6.969, 19.116], [10.132, 5.276, 15.848], [3.211, 8.725, 23.281], [4.583, 8.722, 21.81], [1.11, 8.161, 15.921], [8.123, 10.217, 19.238], [6.023, 5.222, 23.332], [8.462, 8.724, 23.269], [6.84, 2.934, 18.172], [10.515, 1.684, 17.596], [8.342, 3.705, 19.241], [0.769, 8.721, 23.329], [5.694, 3.472, 21.52], [4.484, 5.656, 19.711], [7.17, 10.471, 22.902], [9.834, 8.722, 21.799], [0.324, 3.157, 13.906], [6.255, 1.811, 15.558], [1.708, 3.074, 17.396], [5.695, 6.972, 21.518], [4.581, 5.222, 21.811], [3.168, 10.478, 21.325], [1.905, 8.906, 18.959], [5.778, 10.438, 16.445], [4.182, 9.648, 13.052], [7.892, 2.816, 13.476], [6.168, 7.733, 16.842], [6.273, 3.408, 16.52], [2.714, 8.555, 14.131], [5.214, 9.284, 14.805], [2.223, 2.625, 13.546], [3.776, 7.034, 17.689], [0.587, 6.608, 14.49], [4.45, 6.917, 12.605], [6.759, 6.978, 14.032], [7.522, 4.417, 15.649], [1.687, 1.296, 19.137], [9.382, 5.437, 13.419], [3.838, 8.1, 15.936], [9.414, 2.091, 15.872], [8.281, 1.001, 14.545], [7.252, 5.637, 18.784], [3.872, 10.019, 17.222], [0.679, 6.825, 18.319], [9.322, 4.054, 14.54]]}, "run_times": ["melt and quench of 2 cells with the learned potential PET-MAD, 64 runs (166 atoms): 2,047 to 6,101 s each on 4 vCPUs (AMD EPYC, Intel Xeon).", "r²SCAN relaxation, 128 runs (166 atoms): 127 to 1,337 s each on 16 vCPUs (AMD EPYC, Intel Xeon).", "HSE06 single point, 4 runs (166 atoms): 655 to 1,292 s each on 16 vCPUs (AMD EPYC, Intel Xeon)."]}